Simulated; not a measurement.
{"formula": "Ba2EuCl7", "space_group": "P2_1/c", "property": "effective masses", "method": {"name": "r²SCAN+rVV10 without spin–orbit coupling or phonons, as the bare bands' conductivity masses, averaged over each edge's carriers at 300 K", "program": "The DFT code and BoltzTraP2 26.3.1"}, "notes": ["A carrier's mass is the harmonic mean over directions.", "The distance to the next band is the least at one k-point, among the states within 0.1 eV of the edge.", "A density-of-states mass is that of one band with both spins which would hold as many carriers.", "Spin–orbit coupling on its heavy atoms can change the masses markedly.", "The moments are held in their order, which a real crystal may have lost at 300 K. Another order, even of nearly the same energy, can halve or double a heavy mass.", "Values are capped at 50 mₑ. A heavier mass is only rough, and the interpolation's noise can make it far too light.", "Coordinates of k are in the reciprocal axes of the conventional cell.", "The remaining notes are on the crystal's structure and ground state.", "r²SCAN puts Eu's filled 4f levels too high, which narrows the gap of a compound of divalent Eu or closes it, and its volume can be 5% too small. It also binds trivalent Eu too weakly, by about 0.6 eV for each Eu atom beyond its usual error, in our test against measurement.", "Beside the open 4f shell of trivalent Ce, Eu or Yb, the gap in r²SCAN+rVV10 usually opens at the 4f levels, and was 4 to 8 times too narrow in our tests on five oxides.", "r²SCAN+rVV10 can choose the wrong magnetic order, or give one to a crystal that really has none."], "caution": "Some of these results are doubtful; see the notes after them.", "structure": {"cell": {"a": 6.76, "b": 15.627, "c": 10.562, "beta": 90.84}, "sites": [["Ba", "4e", 0.2344, 0.062, 0.3254], ["Ba", "4e", 0.2332, 0.7217, 0.4483], ["Eu", "4e", 0.2881, 0.1251, 0.7859], ["Cl", "4e", 0.0102, 0.2419, 0.3059], ["Cl", "4e", 0.0106, 0.1036, 0.584], ["Cl", "4e", 0.2094, 0.5455, 0.2861], ["Cl", "4e", 0.2179, 0.1435, 0.0387], ["Cl", "4e", 0.3473, 0.57, 0.6215], ["Cl", "4e", 0.4936, 0.604, 0.9312], ["Cl", "4e", 0.4942, 0.7265, 0.2025]], "relaxed_in": "r²SCAN+rVV10", "starting_structure": "a measured one from the Crystallography Open Database"}, "values": {"electron_mass_mₑ": 12, "electron_masses_by_direction_mₑ": {"along a": 7.9, "along b": 11, "normal to the ab plane": 49}, "electron_density_of_states_mass_mₑ": 5.5, "effective_density_of_conduction_states_at_300_K_per_cm3": 3.2e+20, "conduction_bottom_at": "zone-boundary point k = (0.5, 0, 0)", "distance_to_the_next_conduction_band_of_its_spin_eV": 0.0, "distance_to_the_conduction_bottom_of_the_other_spin_eV": 4.14, "hole_mass_mₑ": 20, "hole_masses_by_direction_mₑ": {"at 2° from the normal to the bc plane": 8.1, "at 2° from c": "over 50", "along b": "over 50"}, "hole_density_of_states_mass_mₑ": 7.3, "effective_density_of_valence_states_at_300_K_per_cm3": 5e+20, "valence_top_at": "Γ", "distance_to_the_next_valence_band_of_its_spin_eV": 0.0, "distance_to_the_valence_top_of_the_other_spin_eV": 0.1}, "ground_state": {"method": "r²SCAN+rVV10", "program": "dft", "energy_above_hull_meV_per_atom": 21, "magnetic_order": "ferromagnetic", "kind_of_order_is_decided_in_this_method": false}, "notes_on_the_results": {"notes": ["Holes, whose edge lies at Γ: 8.07 mₑ at 2° from the normal to the bc plane, 61 at 2° from c and 93 along b, with a harmonic mean of 19.8. Their density-of-states mass, that of one band with both spins which would hold as many carriers as all their valleys do, is 7.32 mₑ. At the edge's own wavevector, the next band of its spin lies 0.01 eV lower. Among the states within 0.1 eV of the edge, that vertical distance falls to zero. The other spin's edge lies about 0.10 eV lower.", "The gap of these bands, 0.20 eV, is well under HSE06's, 1.93, so their edges may be other states than the real ones, or have other shapes.", "The remaining notes are on the crystal's structure and ground state.", "Learned potentials relaxed some other structures of this formula and put them higher, and DFT didn't calculate them, so one may still be lower.", "Its Eu has a moment of about 6 μB, which marks it as trivalent, or nearly so. The real trivalent ion has no moment in its ground state, since its orbital moment, which is left out here, cancels its spin. r²SCAN+rVV10 also puts its one empty majority-spin 4f level at or just above the Fermi level, which closes any real gap or makes it far too narrow.", "The magnetic order is undecided, since the lowest states are too close to rank with confidence.", "The gap depends on the order: in r²SCAN+rVV10 and on the same k-points, another state, with opposed spins and no net moment, has a gap that is 0.07 eV wider."], "on_the_method": {"known_error": "We have no test on magnets or on bands as narrow as its electrons' and holes', whose masses depend strongly on the functional, and whose real carriers often hop as small polarons."}}, "run_times": {"this_property": ["r²SCAN+rVV10 single point with band energies, 8 runs (40 atoms, 48 k-points, spin-polarised): from 54 s (bands at 1 k-point) to 5.5 min (bands at 131 k-points) on 16 vCPUs, summing to 26 min.", "BoltzTraP2, band interpolation and Boltzmann transport (40 atoms, 39 bands, 176 irreducible k-points): 6 s on 4 vCPUs (AMD EPYC).", "Together these used 6.9 vCPU-hours."]}}